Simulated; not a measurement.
{"formula": "NaMoSbO5", "space_group": "P2_1/c", "property": "surface energy and band edges", "of": {"face": "(1 0 0)", "termination": "O, with Na at 0.18 Å beneath it as cut"}, "method": {"name": "r²SCAN on a slab, with HSE06 for the band edges that are marked so", "program": "dft", "known_error": "In our tests on ten faces, ionisation energies were on average 0.4 eV off in HSE06 and 0.8 in r²SCAN, and up to 1.1 and 1.7 too low (MgO), and seven faces' affinities 0.3 and 0.4 eV off on average, and up to 0.9 and 1.2; the surface energy is untested."}, "notes": ["The cut breaks 19.6 Na–O (2.40 to 2.42 Å) bonds per nm², for the two new faces together.", "The slab is bare and stoichiometric. A learned potential (PET-OMat) chose its cut and starting positions, from which r²SCAN relaxed it, with its middle held. A reconstruction may have been missed.", "The values leave out spin–orbit coupling.", "The remaining notes are on the crystal's structure and ground state.", "In a wide-gap oxide of Ti, V, Nb, Ta, Mo or W, the gap in r²SCAN is typically 0 to 15% below the measured edge of absorption, by our tests."], "caution": "Some of these results are doubtful; see the notes after them.", "structure": {"cell": {"a": 8.567, "b": 10.89, "c": 5.636, "beta": 102.42}, "sites": [["Na", "4e", 0.0854, 0.1401, 0.0307], ["Mo", "4e", 0.2002, 0.5926, 0.0597], ["Sb", "4e", 0.4513, 0.1609, 0.8275], ["O", "4e", 0.0634, 0.6846, 0.1646], ["O", "4e", 0.1243, 0.5455, 0.7625], ["O", "4e", 0.2452, 0.0425, 0.7512], ["O", "4e", 0.3374, 0.2368, 0.0587], ["O", "4e", 0.3852, 0.6726, 0.0748]], "relaxed_in": "r²SCAN", "starting_structure": "a measured one from the Crystallography Open Database", "slab": {"atoms": 96, "thickness_A": 25.1, "surface_cell": {"a": 5.64, "b": 10.89, "gamma": 90.0}}}, "values": {"surface_energy_J_per_m2": 0.53, "ionisation_energy_eV": 6.97, "electron_affinity_eV": 3.38, "ionisation_energy_hse06_eV": 7.48, "electron_affinity_hse06_eV": 3.11, "gap_at_face_eV": 3.59, "tensile_surface_stress_averaged_over_directions_N_per_m": -0.3, "outer_atoms_move_out_from_slab_middle_A": {"O": -0.18}}, "ground_state": {"method": "r²SCAN", "program": "dft", "energy_above_hull_meV_per_atom": 0, "magnetic_order": "none"}, "notes_on_the_results": {"notes": ["Relaxing moves Na atoms by up to 1.0 Å, so the values are of a face that has rearranged, and may no longer end as it was cut.", "Another cut of this face gives 0.44 J/m²."]}, "run_times": {"this_property": ["The learned potential PET-OMat, first guess at the structure, which DFT may not use (32 atoms): 15 s on 4 vCPUs (Intel Xeon).", "The learned potential PET-OMat, screening and relaxations of candidate slabs, 4 runs: from 3.5 min (at most 128 atoms, 1 face) to 17 min (at most 128 atoms, 15 faces) on 16 vCPUs (Intel Xeon), summing to 29 min.", "r²SCAN relaxation in a fixed cell, 10 runs (cell with vacuum): from 38 s (64 atoms, 6 k-points, 10 steps) to 4.0 min (96 atoms, 6 k-points, 9 steps) on 16 vCPUs (Intel Xeon), summing to 17 min.", "r²SCAN single point, 16 runs: from 12 s (32 atoms, 32 k-points) to 2.5 min (160 atoms, 4 k-points, cell with vacuum) on 16 vCPUs (Intel Xeon), summing to 13 min.", "r²SCAN single point, 2 runs (32 atoms, 24 k-points): 42 to 44 s each on 4 vCPUs (Intel Xeon).", "r²SCAN single point with band energies, 5 runs (cell with vacuum): from 94 s (96 atoms, 8 k-points, bands at 18 k-points) to 4.6 min (160 atoms, 4 k-points, bands at 14 k-points) on 16 vCPUs (Intel Xeon), summing to 13 min.", "r²SCAN single point with band energies, 2 runs (32 atoms, 12 k-points, bands at 1 k-point): 32 to 34 s each on 4 vCPUs (Intel Xeon).", "HSE06 single point with band energies (32 atoms, 12 k-points, bands at 3 k-points): 45 s on 16 vCPUs (Intel Xeon).", "HSE06 single point, 5 runs (cell with vacuum): from 84 s (64 atoms, 3 k-points) to 5.8 min (96 atoms, 3 k-points) on 16 vCPUs (Intel Xeon), summing to 19 min.", "Together these used 25 vCPU-hours.", "These runs were for 5 cuts of its faces together."]}}